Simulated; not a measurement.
{"formula": "Ba3P6O6N8", "space_group": "P-3", "property": "point defect", "of": {"defect": "N vacancy", "site": ["N", "6g", 0.0229, 0.3283, 0.4019]}, "method": {"name": "DD-RSH-CAM supercell at one k-point, with the atoms held where r²SCAN left them after a search in PBEsol, and corrected for its size", "program": "VASP 6.6.1, with our DFT code for the band gap and the permittivities, and pydefect 0.10.1 for the correction", "known_error": "Seven anion vacancies' levels were 0.2 eV from measured ones on average."}, "notes": ["Only the nearest neighbours are listed, so longer bonds may be left out.", "The remaining notes are on the crystal's structure and ground state.", "The gap in r²SCAN is typically 20 to 30% too narrow, by our tests."], "caution": "Some of these results are doubtful; see the notes after them.", "values": {"host_band_gap_eV": 7.43, "stable_charges": [1, -1, -2, -3], "further_charges_may_be_stable": true, "transition_levels": [{"charges": "+1/-1", "above_valence_band_eV": 3.84, "below_conduction_band_eV": 3.59}, {"charges": "-1/-2", "above_valence_band_eV": 5.45, "below_conduction_band_eV": 1.98}, {"charges": "-2/-3", "above_valence_band_eV": 6.02, "below_conduction_band_eV": 1.41}]}, "structure": {"cell": {"a": 7.419, "c": 6.333}, "sites": [["Ba", "1a", 0, 0, 0], ["Ba", "2d", "1/3", "2/3", 0.1146], ["P", "6g", 0.1763, 0.4002, 0.6027], ["O", "6g", 0.0772, 0.3679, 0.8211], ["N", "2d", "1/3", "2/3", 0.5724], ["N", "6g", 0.0229, 0.3283, 0.4019]], "relaxed_in": "r²SCAN", "starting_structure": "a measured one from the Crystallography Open Database"}, "ground_state": {"method": "r²SCAN", "program": "our DFT code", "energy_above_hull_meV_per_atom": 0, "magnetic_order": "none"}, "notes_on_the_results": {"notes": ["Charges from +3 to −3 were calculated, in a supercell of 69 atoms whose images lie 9.8 Å apart. There, at one mean-value k-point, away from Γ, VASP relaxed 20 defect structures with PBEsol, and then, with r²SCAN, the best at each charge that the defect held. A relaxation stops, often at its first step in the second functional, once it is predicted to gain under 4 meV more in the first or 8 meV in the second, and that gain is counted. One that runs out of steps may have up to 50 meV left. The size correction (after Kumagai and Oba) uses a static permittivity of 9.9 to 11.0 by axis. Of two sites it is on the one that is lowest at a charge of +3, by 0.70 eV in PBEsol. Its other charges were started only there, and on another site its levels may differ.", "VASP then ran DD-RSH-CAM on six of the defect's structures and on the perfect cell, with the atoms held. Those are the states that were stable in r²SCAN or might become so, and the hybrid hasn't tested any other charge. The valence-band top is the perfect cell's highest level, moved by r²SCAN's step from its k-point to the true top, and the gap of 7.4 eV is DD-RSH-CAM's by our DFT code. DD-RSH-CAM's share of exact exchange falls from 100% at short range to 28% at long range, which is the inverse of the crystal's electronic permittivity, and is half way between at 0.3 Å.", "As the Fermi level rises through the gap, the defect's charge seems to go from +1 to −1, then −2, then −3. (+1/−1) lies 3.84 eV above the valence-band top and 3.59 eV below the conduction-band bottom. It takes more than one electron at once, but there the charge 0 lies 0.09 eV higher, so near that a negative U isn't shown. (−1/−2) lies 5.45 eV above the valence-band top and 1.98 eV below the conduction-band bottom. (−2/−3) lies 6.02 eV above the valence-band top and 1.41 eV below the conduction-band bottom.", "Counting from the valence-band top, the study from r²SCAN's energies, in HSE06's gap of 6.0 eV, has (+1/0) at 2.90 eV; (0/−1) at 3.07 eV; (−1/−2) at 4.42 eV; (−2/−3) at 5.08 eV. That puts (+1/0) 3.13 eV, (0/−1) 2.96 eV, (−1/−2) 1.60 eV and (−2/−3) 0.95 eV below HSE06's conduction-band bottom. That study's energy at a charge of 0 isn't plain r²SCAN's, whose self-interaction tends to spread a carrier. The trapped hole's energy is taken from its orbital, as calculated in the same structure without that carrier.", "At a charge of +1, its 2 nearest P (at first 1.60 Å away) move by up to 0.3 Å inwards. At a charge of −1, its 2 nearest P (at first 1.60 Å away) move about 0.05 Å outwards. At a charge of −2, with one unpaired electron and 58% of the atoms' spin on one P, its 2 nearest P (at first 1.60 Å away) move about 0.05 Å inwards. At a charge of −3, one P atom nearby moves 1.0 Å, and then has 1 O at 1.70 Å and 1 N at 1.79 Å.", "At a charge of −2, DD-RSH-CAM leaves a force of 0.9 eV/Å, net of any in the perfect cell, on an atom, so that state might gain up to some tenths of an eV by relaxing. With self-interaction taken out, the study in r²SCAN traps a hole 3.07 eV from the valence-band top, at a charge of 0. Methods can differ by half an eV or more on such a carrier, even on one structure.", "The study in r²SCAN has these doubts, which the hybrid hasn't tested. With the Fermi level at the valence-band top, O on N's site and a distant vacancy of O together cost 1.6 eV less, so there this vacancy may turn into such a pair. A separate search, for the crystal's doping limits, found this defect lower, with a formation energy at the valence-band top of 20.02 eV at a charge of −4, though perhaps on another site. So a stable charge or a level may be missing or wrong here.", "In the study in r²SCAN, the last electron at a charge of −3 is bound hardly more deeply, if at all, than one that traps itself in the perfect crystal, which gains 1.42 eV with its self-interaction avoided. So it may belong or pass to the host, and that charge may not be stable. In our tests on nine oxides of Zn, Cd or main-group metals, DD-RSH-CAM's gap was always wider than the measured one, by 0.7 eV on average. So this gap may be too wide, and levels may lie nearer one edge or both than is given."]}, "run_times": {"this_property": ["Our DFT code, r²SCAN DFPT permittivity and Born charges with their ground state (23 atoms, 36 k-points, further k-points of its own for the field's response): 14 s on 16 vCPUs (AMD EPYC).", "Our DFT code, RPA@r²SCAN dielectric matrix at one q-point with its ground state (23 atoms, 3 k-points, 1,259 empty bands, 150 eV screening cutoff): 34 s on 16 vCPUs (AMD EPYC).", "Our DFT code, DD-RSH-CAM single point (23 atoms, 18 k-points): 44 s on 16 vCPUs (AMD EPYC).", "Our DFT code, DD-RSH-CAM's screened stand-in single point with band energies (23 atoms, 18 k-points, bands at 2 k-points): 79 s on 16 vCPUs (AMD EPYC).", "Our DFT code, r²SCAN single point (23 atoms, 36 k-points): 11 s on 4 vCPUs (AMD EPYC).", "Our DFT code, HSE06 single point with band energies (23 atoms, 18 k-points, bands at 2 k-points): 61 s on 16 vCPUs (AMD EPYC).", "Our DFT code, r²SCAN single point with band energies (23 atoms, 80 k-points, bands at 4 k-points): 15 s on 4 vCPUs (AMD EPYC).", "Our DFT code, r²SCAN DFPT Γ-point phonons, permittivity and Born charges with their ground state (23 atoms, 36 k-points, further k-points of its own for the field's response): 33 s on 16 vCPUs (AMD EPYC).", "pydefect, finite-size charge corrections, 30 runs: 2 to 3 s each on 4 vCPUs, summing to 69 s.", "Its runs, timed or not, include those on the perfect crystal, and the semilocal search for the defect's structures."]}}